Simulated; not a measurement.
{"formula": "LaY4Al", "space_group": "P4/mmm", "property": "orbital make-up of the electronic states", "method": {"name": "r²SCAN, with Löwdin's projections of the states", "program": "our DFT code", "known_error": "In our tests on 61 crystals, our DFT code and VASP agreed within 0.05 eV on a centre and 1 point on a share nine times in ten, but another choice of orbitals often changes a share by 10 to 60% of itself, and typically moves a centre by 0.1 eV, or by 0.3 for an early metal's d and 0.7 for a metal's p."}, "notes": ["Our DFT code projects the states on free atoms' orbitals, made orthogonal by Löwdin's method, and our own script averages over energy, so counts and shares are approximate.", "A shell's centre is the mean energy of the middle 80% of its filled states, over all its element's atoms, and its marks are the means around their 10% and 90% points. Its count includes its share of the bonds, so a formally empty shell has one too.", "Energies are from the Fermi level, and states are counted down to −12 eV, or −17 for La 5d, Y 4d and Al 3p. A shell may have gaps between its marks, so its centre is a mean and needn't be a level. Weight in a distant band can pull a mark far out, and the centre too.", "Densities of states are of both spins, and are converged to about 5%, except beside narrow peaks and in dips. Those at the Fermi level are averaged over about 0.1 eV, so beside a steep edge they take in its tail.", "The rest of the states lies in shells that aren't named, such as most elements' outer s, or in no orbital, as between the atoms. Most metals' empty p shells aren't projected on, so their neighbours' counts and shares take in part of that weight.", "The d shells of La and Y are wide enough to take in part of the neighbours' states, so their weight in the filled states and at the Fermi level can be too high.", "The f shell of La is empty in the free atom, so its count is mixed in from other states, and its weight in the filled states and at the Fermi level depends much on the projection.", "The remaining notes are on the crystal's structure and ground state.", "r²SCAN can give a metal moments that are too large, or that the real one lacks, and can choose the wrong order."], "structure": {"cell": {"a": 3.635, "c": 14.117}, "sites": [["La", "1a", 0, 0, 0], ["Y", "2g", 0, 0, 0.3709], ["Y", "2h", 0.5, 0.5, 0.1894], ["Al", "1d", 0.5, 0.5, 0.5]], "relaxed_in": "r²SCAN", "starting_structure": "a calculated one from the Alexandria database"}, "values": {"filled_shells": {"La 5d": {"electrons_per_atom": 2.5, "centre_eV": -0.99, "lower_mark_eV": -2.0, "upper_mark_eV": -0.3}, "La 4f": {"electrons_per_atom": 0.1, "centre_eV": -0.63, "lower_mark_eV": -1.5, "upper_mark_eV": -0.1}, "Y 4d": {"electrons_per_atom": 2.0, "centre_eV": -1.1, "lower_mark_eV": -2.9, "upper_mark_eV": -0.3}, "Al 3p": {"electrons_per_atom": 2.3, "centre_eV": -1.86, "lower_mark_eV": -4.2, "upper_mark_eV": -0.5}}, "states_at_the_fermi_level_per_eV_per_atom": 0.69, "mean_states_per_eV_per_atom_in_ranges_from_the_fermi_level": {"−1.5 to 0 eV": 1.07, "−0.3 to 0 eV": 0.76, "0 to 0.3 eV": 0.67, "0 to 1.5 eV": 1.19}, "shares_at_the_fermi_level_percent": {"Y 4d": 65, "La 5d": 17, "Al 3p": 6, "La 4f": 2, "the rest": 10}, "states_at_the_fermi_level_per_eV_per_atom_of_its_element": {"La 5d": 0.71, "La 4f": 0.083, "Y 4d": 0.67, "Al 3p": 0.25}}, "ground_state": {"method": "r²SCAN", "program": "our DFT code", "energy_above_hull_meV_per_atom": 34, "magnetic_order": "antiferromagnetic"}, "notes_on_the_results": {"notes": ["Within 1.5 eV of the Fermi level the density of states, per eV and atom and averaged over about 0.1 eV, is highest (1.58) at +1.00 eV. Within 1.5 eV of the Fermi level it is lowest (0.65) at +0.10 eV."]}, "run_times": {"this_property": ["Our DFT code, r²SCAN single point with density of states, 2 runs (12 atoms, 150 k-points, 810-point k-mesh for the density of states, spin-polarised): 2.6 to 3.5 min each on 16 vCPUs (AMD EPYC)."]}}